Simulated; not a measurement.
{"formula": "C13H10N4S", "space_group": "C2/c", "property": "spin–orbit splittings at the band edges", "method": {"name": "r²SCAN with spin–orbit coupling", "program": "dft", "known_error": "In our tests on 11 semiconductors with no atom heavier than tellurium, r²SCAN's split-off energies were typically 5% under the measured ones (in Carrier and Wei, arXiv:cond-mat/0403409), while its gaps are usually too narrow, and its spin splittings have had only one test against measurement (Sakano et al., arXiv:1205.3005)."}, "notes": ["The bands, and so the gap, were made self-consistent with spin–orbit coupling, with no atom moved.", "The crystal has an inversion, which with time reversal keeps every level twofold, so no band's spins are split.", "Coordinates of k are in the reciprocal axes of the conventional cell."], "caution": "The crystal's structure or ground state is in some doubt; see the notes after the results.", "values": {"r²SCAN_gap_without_the_coupling_eV": 1.54, "r²SCAN_gap_with_the_coupling_eV": 1.54, "valence_top_at": "near k = (0.17, 0.5, 0)", "conduction_bottom_at": "Γ", "valence_spin_splitting_meV": 0, "valence_spin_splitting_coefficient_α_eV_Å": 0, "conduction_spin_splitting_meV": 0, "conduction_spin_splitting_coefficient_α_eV_Å": 0}, "structure": {"cell": {"a": 14.686, "b": 11.806, "c": 6.744, "beta": 95.74}, "sites": [["C", "4e", 0, 0.0044, 0.25], ["C", "8f", 0.0772, 0.3468, 0.9336], ["C", "8f", 0.1035, 0.2616, 0.8091], ["C", "8f", 0.1385, 0.434, 0.9844], ["C", "8f", 0.1887, 0.2608, 0.736], ["C", "8f", 0.2246, 0.434, 0.9152], ["C", "8f", 0.2497, 0.3477, 0.791], ["H", "8f", 0.0116, 0.343, 0.9934], ["H", "8f", 0.1196, 0.5006, 0.0828], ["H", "8f", 0.1821, 0.1527, 0.2586], ["H", "8f", 0.2066, 0.1917, 0.6416], ["H", "8f", 0.2264, 0, 0.0398], ["N", "8f", 0.0456, 0.1662, 0.7654], ["N", "8f", 0.0764, 0.0621, 0.7753], ["S", "4e", 0, 0.1475, 0.25]], "relaxed_in": "r²SCAN+rVV10", "starting_structure": "a measured one from the Crystallography Open Database"}, "ground_state": {"method": "r²SCAN+rVV10", "program": "dft", "energy_above_hull_meV_per_atom": 317, "magnetic_order": "none"}, "notes_on_the_results": {"notes": ["Without the coupling, neither edge is a threefold level that lies clear of the other bands, so no split-off energy is given.", "The remaining notes are on the crystal's structure and ground state.", "Its volume ends 7% smaller than in the measured structure from which it began. The calculation leaves out thermal and zero-point expansion.", "In our tests on crystals of molecules, so narrow a gap in r²SCAN+rVV10 was typically 25 to 40% narrower than HSE06's, which may itself be too narrow."]}, "run_times": {"this_property": ["r²SCAN single point, 2 runs (56 atoms): 9 s (16 k-points) and 10 s (75 k-points) on 16 vCPUs.", "r²SCAN single point with band energies, 2 runs (56 atoms, 16 k-points): 7 s (bands at 14 k-points) and 16 s (bands at 58 k-points) on 16 vCPUs (AMD EPYC).", "r²SCAN+SOC single point with band energies (56 atoms, 16 k-points, with a search for the band edges over many further k-points): 17 s on 16 vCPUs (AMD EPYC).", "Together these used 16 vCPU-minutes."]}}